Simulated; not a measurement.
{"formula": "Zr2IrSi", "space_group": "P2_1/m", "property": "optical response and colour of a metal", "method": {"name": "r²SCAN", "program": "dft", "known_error": "In our tests on 21 metals, its reflectance near 633 nm missed the measured one by 4 percentage points in the median, but by 19 to 28 in copper, TiN and AuAl₂, and in an earlier test by 38 in VN."}, "notes": ["The spectrum is that of independent particles, without local fields or spin–orbit coupling. The free electrons' damping isn't calculated, but taken as 0.1 eV. The transitions between bands are smeared by 0.1 eV, and their lifetimes, which would smooth peaks and dips, are left out.", "A reflectance is a flat surface's at normal incidence, and the colour is that of its mirror reflection in daylight. They and ε are means over polarisations. The film is free-standing and has that mean ε, and the sunlight is AM1.5G. The sphere is far smaller than the wavelength, and a value for a range is a mean over photon energy.", "The lowest plasmon is taken as the first energy at which ε₁ rises through zero with an ε₂ under 2, or under 5 if that zero is sharp. The strongest peak of energy loss can lie far higher. Over 8 eV ε₁ often grazes zero, so the plasmon can be many eV wide, and another zero could have counted. Its energy hasn't been tested against measurement."], "structure": {"cell": {"a": 5.417, "b": 3.917, "c": 7.547, "beta": 110.63}, "sites": [["Zr", "2e", 0.1991, 0.25, 0.4166], ["Zr", "2e", 0.7298, 0.25, 0.935], ["Ir", "2e", 0.1366, 0.25, 0.7881], ["Si", "2e", 0.6265, 0.25, 0.2901]], "relaxed_in": "r²SCAN", "starting_structure": "a calculated one from the Alexandria database"}, "values": {"unscreened_plasma_energy_of_free_electrons_eV": 3.82, "least_unscreened_plasma_energy_over_polarisations_eV": 2.83, "polarisation_of_plasmon_and_onset": "in the direction in which the crystal conducts best", "lowest_plasmon_eV": 17.03, "interband_onset_eV": null, "reflectance_percent": {"450 nm": 43, "550 nm": 51, "633 nm": 54, "650 nm": 55}, "permittivity_at_633_nm": {"ε1": -1.9, "ε2": 18}, "interband_ε2": {"0.5 eV": 75, "0.75 eV": 39, "1 eV": 31, "1.25 eV": 27, "1.5 eV": 26, "2 eV": 18, "3 eV": 12, "5 eV": 10}, "plasmonic_quality_−ε1/ε2_at_633_nm": 0.11, "colour_CIELAB": {"L*": 76, "a*": -1, "b*": 7, "C*": 7}, "sunlight_absorbed_by_an_opaque_piece_percent": 43, "daylight_through_a_10_nm_film_percent": 27, "width_of_hyperbolic_range_eV": 0.0, "absorption_of_a_small_sphere_in_water_um2_per_um3": {"400 to 700 nm": 16, "700 to 1350 nm": 5.4}, "mean_interband_ε2_from_800_to_2500_nm": 36}, "ground_state": {"method": "r²SCAN", "program": "dft", "energy_above_hull_meV_per_atom": 67, "magnetic_order": "none"}, "notes_on_the_results": {"notes": ["The free electrons' plasma energy is 3.82 eV (4.3 along b, 4.1 at 43° from c and 2.8 at 23° from a). The plasmon is given for light polarised in the direction in which the crystal conducts best. That polarisation's ε₁ first rises through zero at 1.16 eV, but with an ε₂ of 27 that is too damped to count as a plasmon. The lowest zero that is sharp, or has little loss, is the plasmon at 17.03 eV.", "For light polarised in the direction in which the crystal conducts best, the ε₂ of the transitions between bands is already over 1 at 0.3 eV, the lowest energy that is looked at, so no onset is given. A clear window, in which it stays under 1 just above the plasmon, is looked for only where the plasmon lies under 5 eV.", "At 633 nm, by axis, ε is −3.7 + 19i nearly perpendicular to the ab plane, −3.4 + 22i along b and 1.2 + 14i at 5° from a. Depending on the polarisation, the reflectance runs from 47 to 58%, a contrast of 12 points by the unrounded values.", "The absorption of a small sphere of it in water has no strong, clear peak between 0.5 and 5 eV, but rises to 49 μm² per μm³ by 5 eV. The sphere's plasmon needs ε₁ near −3.5 and a small ε₂.", "From 1.88 eV to 2.85 eV, ε₁ is negative for one polarisation and positive for another, and that is the widest of several such stretches. But to count as hyperbolic it has to be larger in size than ε₂ in both, and no such range is 0.05 eV wide. Within that stretch it comes nearest at 2.08 eV, where ε is −3.1 + 17i nearly perpendicular to the ab plane and 2.6 + 14i at 4° from a."]}, "run_times": {"this_property": ["r²SCAN single point with independent-particle optics (8 atoms, 378 k-points, 189-point k-mesh for the optics, 122 bands, k·p interpolation between the k-points): 1.7 min on 4 vCPUs (Intel Xeon)."]}}